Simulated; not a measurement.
{"formula": "W2AlB2", "space_group": "P4/mbm", "property": "relaxed structure and formation energy", "method": {"name": "r²SCAN", "program": "our DFT code", "known_error": "On alloys and other crystals with few anions or none in our tests, it missed measured formation enthalpies by 0.05 eV per atom and volumes by 1.5% on average. Its competing phases and elements may have used one too. Put on one zero, their energies agreed within 0.13 meV per atom in nine of ten, but about one magnetic run in fifty ended in another state."}, "notes": ["A learned potential took the relaxation's first steps, and DFT finished it. No distortion of lower symmetry was looked for, except any that an order of spins or orbitals brings, so the crystal may be unstable against one.", "The values with spin–orbit coupling rest on a further run, with no atom moved. All the others leave it out. In our tests on six compounds, our DFT code and VASP differed by 0.01 eV per atom on average in the coupling's effect on the formation energy.", "The hull is built from a list of measured and predicted phases of these elements, in the same method. Most of those were relaxed by a learned potential and then loosely by DFT, which in a few left the potential's cell as it was.", "In our tests the cohesive energies of 22 transition metals missed by 0.4 eV per atom on average, and a compound carries its elements' errors in proportion.", "The states at the Fermi level are averaged over about 0.1 eV.", "The formation energy is relative to bcc W, fcc Al and α-rhombohedral B."], "structure": {"cell": {"a": 5.859, "c": 3.158}, "sites": [["W", "4g", 0.1748, 0.6748, 0], ["Al", "2b", 0, 0, 0.5], ["B", "4h", 0.3865, 0.8865, 0.5]], "relaxed_in": "r²SCAN", "before_relaxation": {"source": "a calculated one from the Open Quantum Materials Database", "space_group": "P4/mbm", "cell": {"a": 5.891, "c": 3.171}, "sites": [["W", "4g", 0.175, 0.675, 0], ["Al", "2b", 0, 0, 0.5], ["B", "4h", 0.3869, 0.8869, 0.5]]}}, "values": {"formation_energy_eV_per_atom": -0.343, "energy_above_hull_meV_per_atom": 4, "cohesive_energy_eV_per_atom": 6.72, "band_gap_eV": 0.0, "states_at_fermi_level_per_eV_per_atom": 0.35, "unenhanced_sommerfeld_coefficient_mJ_per_K2_per_mol_of_atoms": 0.83, "density_g_per_cm3": 12.76, "volume_Å3_per_atom": 10.84, "magnetic_order": "none", "formation_energy_with_spin_orbit_eV_per_atom": -0.32, "band_gap_with_spin_orbit_eV": 0.0, "states_at_fermi_level_with_spin_orbit_per_eV_per_atom": 0.38, "dimensions_of_bonding": 3, "is_polar": false, "nearest_neighbours_Å": {"B–B": 1.88, "W–B": 2.34, "Al–B": 2.36}, "neighbours": {"W": "6 B (4 at 2.34 and 2 at 2.36 Å), 4 Al at 2.68 Å and 7 W (1 at 2.90, 4 at 3.06 and 2 at 3.16 Å)", "Al": "4 B at 2.36 Å and 8 W at 2.68 Å", "B": "1 B at 1.88 Å, 6 W (4 at 2.34 and 2 at 2.36 Å) and 2 Al at 2.36 Å"}, "shortest_distances_of_other_pairs_Å": {"Al–Al": 3.16}, "lowest_mixture_of_other_formulas": [{"formula": "WAlB", "space_group": "Cmcm", "share_of_atoms": 0.6, "formation_energy_eV_per_atom": -0.325, "structure_is_from": "the Materials Project"}, {"formula": "WB", "space_group": "I4_1/amd", "share_of_atoms": 0.4, "formation_energy_eV_per_atom": -0.379, "structure_is_from": "the Materials Project"}], "energy_above_that_mixture_meV_per_atom": 4}, "notes_on_the_results": {"notes": ["Another structure of this formula, one built by analogy with a form of Cr₂AlB₂, in space group Cmmm, lies 47 meV per atom above the crystal.", "The relaxed crystal is itself among the listed phases, one from OQMD.", "No lower state came from starting with parallel spins."]}, "run_times": {"relaxation_and_ground_state": ["The learned potential PET-MAD, first guess at the structure, which DFT may not use (10 atoms): 13 s on 4 vCPUs (AMD EPYC).", "Our DFT code, r²SCAN single point, 5 runs (10 atoms): from 7 s (300 k-points, light settings) to 10 s (784 k-points) on 4 vCPUs (AMD EPYC), summing to 44 s.", "Our DFT code, r²SCAN relaxation (10 atoms, 350 k-points, 6 steps): 18 s on 4 vCPUs (AMD EPYC).", "Our DFT code, r²SCAN relaxation (10 atoms, 784 k-points, 4 steps): 8 s on 16 vCPUs (AMD EPYC).", "Our DFT code, r²SCAN single point with band energies (10 atoms, 400 k-points, bands at 190 k-points): 7 s on 16 vCPUs (AMD EPYC).", "Our DFT code, r²SCAN single point with density of states (10 atoms, 225 k-points, 1,800-point k-mesh for the density of states): 9 s on 4 vCPUs (AMD EPYC).", "Our DFT code, r²SCAN+SOC single point with density of states (10 atoms, 225 k-points, 1,800-point k-mesh for the density of states): 16 s on 16 vCPUs (AMD EPYC).", "Together these used 14 vCPU-minutes."]}}